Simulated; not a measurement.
{"compound": "Yb(C2H12B2N)2(thf)2", "formula": "C12H40B4N2O2Yb", "g_per_mol": 460.8, "ligands_with_charges_guessed_from_their_bond_lengths": {"C2H12B2N": "[BH3-][N+]([BH3-])(C)C, bound by 2 B and 4 H", "thf": "C1CCOC1, bound by 1 O"}, "crystal": "The start is a measured structure (at 193 K, Scott R. Daly and Gregory S. Girolami, 2010, doi:10.1021/ic100292u; COD 4315513). As it's used here, it's in P2_1/c and is made of molecules, with 4 C12H40B4N2O2Yb in a primitive cell.", "method": "Plane-wave PAW DFT in VASP 6.6.1, at 520 eV, without spin–orbit coupling. rev-vdW-DF2 relaxed the crystal, with its cell and in its starting symmetry unless a mode at Γ proved clearly unstable, and the free molecule. r²SCAN-D4, r²SCAN+rVV10 and, in all but the dearest crystals, PBE0-D4 are single points on those structures. The compound is taken to stay this crystal and to evaporate whole: melting, other crystal forms, the loss of a ligand and decomposition weren't calculated, so a value doesn't show that it can be sublimed. Each molecule is in a cube that keeps it over 9 Å from its images, with a dipole correction. The crystal's k-mesh is 2×2×1 for its energies, in a primitive cell of 9.0×11.0×20.9 Å, and repeats over at least 10.5 Å for its relaxation. PBE0's exact exchange is cut off at 7 Å in both phases. No larger or smaller molecule was tried in the vapour. Its vibrations weren't calculated, so it has no vapour pressure, and the crystal's stability is untested.", "known_errors": ["In a check against measurements, rev-vdW-DF2 met our marks for enthalpies and temperatures, but missed our mark for changes between like compounds. They're mostly halides, carbonyls, cyclopentadienyls and β-diketonates, with no amide or alkoxide. Some vibrations, single points and gases' shapes were redone after its first scores.", "On 69 measured crystals the enthalpy's mean error was 13% in rev-vdW-DF2, 13% in r²SCAN-D4, 19% in r²SCAN+rVV10 and 11% in PBE0-D4, with biases of +8%, +3%, +17% and +3%. Part of that is the measurements', as two of one compound differ by 13% on average, in the 39 that have several. In rev-vdW-DF2 the change between 92 like pairs was off by 14 kJ/mol (81% of its mean size), with the right sign in 40 of the 53 changes of 10 kJ/mol or more.", "On 29, the kelvins at which a measured pressure is reached were off by 8%, 12%, 8% and 12%, in that order of methods, and the pressures by a mean 1.0, 1.6, 1.0 and 1.7 powers of ten. For the 16 metal-organics, hypothetical packings included, log10 of the calculated pressure over the measured one averaged +1.2, +1.9, +0.1 and +2.4, and 9 M(acac)3's entropies of sublimation were 12 to 20% too high, which r²SCAN+rVV10's high enthalpies offset.", "Hypothetical packings were off by 24% in 25 enthalpies and 15% in 6 temperatures, in rev-vdW-DF2. The worst temperature, ZrBr4's, was off by -44%.", "A second DFT program, our DFT code, repeated 44 early crystals' static energies on the same structures. It differed by a mean 1.5% in r²SCAN+rVV10, but was always lower in rev-vdW-DF2: by 4 to 7% for compounds with carbon, and by up to 18% for halides.", "In small crystals, 680 eV (six tested) or finer grids (five) moved the static energies by 0.6% at most. Another 3 Å on the least vacuum and the mesh's least repeat (eleven) moved them by up to 0.3%, or 2% in SbI3. A larger cell for the vibrations moved six crystals' entropies by up to 1.6%, and their lowest optical modes by up to 7%, but in 39 whose first cell had forces of over 0.04 eV/Å it moved the entropy by up to 6%, and in 17 of those a low mode by 10 to 58%. ", "For a random 30 early molecules of over 35 atoms, a longer search of the gas's shapes, from another seed, gained at most 0.6 kJ/mol (0.3% of the static energy). "], "spin": {"net_unpaired_electrons": "0", "about": "No other spin of the crystal's own molecule was calculated. The 4f shell of Yb is held in the core, and isn't counted."}, "sublimation": [{"change": "Yb(C2H12B2N)2(thf)2, crystal → Yb(C2H12B2N)2(thf)2, gas", "static_energy_kJ_per_mol": {"rev-vdW-DF2": 150.7, "r²SCAN-D4": 129.6, "r²SCAN+rVV10": 147.5, "PBE0-D4": 127.6, "range": "23.1 kJ/mol, 17% of their mean size"}, "enthalpy_at_298_K_kJ_per_mol_guessed_as_2RT_less": {"rev-vdW-DF2": 145.7, "r²SCAN-D4": 124.6, "r²SCAN+rVV10": 142.6, "PBE0-D4": 122.7, "range": "23.0 kJ/mol, 17% of their mean size"}}], "parts_of_the_first_static_energy_kJ_per_mol": {"parting_the_rigid_molecules_in_rev-vdW-DF2": 161.2, "their_relaxing_in_the_gas_in_rev-vdW-DF2": -10.5, "the_D4_term_of_r²SCAN-D4": 78.6, "the_D4_term_of_PBE0-D4": 123.3}, "in_rev-vdW-DF2": {"mean_bonds_Å": {"measured": {"Yb–O": 2.407, "Yb–B": 2.831}, "relaxed_crystal": {"Yb–O": 2.3, "Yb–B": 2.771}, "gas": {"Yb–O": 2.335, "Yb–B": 2.737}}, "crystal": {"density_g_per_cm3": 1.48, "short_contacts_between_molecules_Å": {"B···H": 2.81, "H···H": 2.12, "C···H": 2.92}, "space_group": "P2_1/c", "hall_symbol": "-P 2ybc", "cell_Å_and_degrees": [8.993, 20.875, 13.722, 90.0, 126.599, 90.0], "fractional_sites": "Yb 0.7706 0.8253 0.4677; O 0.9312 0.8756 0.6542; O 0.0601 0.8293 0.5128; N 0.7040 0.6719 0.5046; N 0.4949 0.9459 0.2923; C 0.8802 0.8685 0.7370; C 0.0509 0.9316 0.6886; C 0.2193 0.7949 0.6136; C 0.1077 0.8430 0.4304; C 0.0171 0.9104 0.8454; C 0.0502 0.9656 0.7867; C 0.2717 0.7482 0.5531; C 0.2147 0.7839 0.4363; C 0.5246 0.6425 0.4629; C 0.8507 0.6223 0.5691; C 0.3350 0.9456 0.1621; C 0.5222 0.0120 0.3403; B 0.7527 0.7286 0.5964; B 0.6926 0.6980 0.3912; B 0.6752 0.9234 0.3057; B 0.4516 0.8993 0.3647; H 0.8871 0.8174 0.7583; H 0.7359 0.8848 0.6896; H 0.9963 0.9608 0.6070; H 0.1902 0.9143 0.7229; H 0.1770 0.7723 0.6661; H 0.3316 0.8296 0.6715; H 0.1948 0.8865 0.4630; H 0.9778 0.8521 0.3404; H 0.9619 0.9258 0.8947; H 0.1470 0.8839 0.9091; H 0.1808 0.9912 0.8505; H 0.9359 0.0006 0.7453; H 0.4201 0.7363 0.6129; H 0.1914 0.7037 0.5300; H 0.1259 0.7539 0.3550; H 0.3355 0.7985 0.4402; H 0.4932 0.6019 0.4017; H 0.4147 0.6787 0.4133; H 0.5322 0.6255 0.5418; H 0.8571 0.6037 0.6465; H 0.9850 0.6439 0.6027; H 0.8204 0.5828 0.5062; H 0.2091 0.9618 0.1511; H 0.3136 0.8964 0.1276; H 0.3635 0.9771 0.1105; H 0.5459 0.0454 0.2885; H 0.6426 0.0126 0.4363; H 0.3992 0.0272 0.3337; H 0.7590 0.7097 0.6828; H 0.6524 0.6544 0.3200; H 0.6985 0.9564 0.2424; H 0.3079 0.9158 0.3483; H 0.9041 0.7499 0.6299; H 0.6321 0.7703 0.5419; H 0.5724 0.7400 0.3417; H 0.8450 0.7207 0.4294; H 0.8082 0.9289 0.4133; H 0.6539 0.8669 0.2733; H 0.4376 0.8444 0.3268; H 0.5817 0.9031 0.4735"}, "gas": {"Yb(C2H12B2N)2(thf)2": {"search": "The learned potential OrbMol-v2 relaxed 24 shaken starts, with any groups turned, and no other isomer tried. DFT relaxed the shape that it has in the crystal's start, and the potential's lowest. They ended within 0.3 kJ/mol.", "ligand_atoms_at_bonding_distance": "Yb has 4 B and 8 H and 2 O", "dipole_D": 6.02, "structure_Å": "Yb -0.259 0.030 0.051; O 1.728 -0.707 1.037; O 1.330 0.820 -1.462; N -1.823 -2.391 -1.553; N -1.454 2.364 2.046; C 2.689 0.274 1.534; C 1.719 -1.876 1.921; C 2.315 0.013 -2.151; C 0.999 1.894 -2.384; C 3.016 -0.172 2.952; C 2.929 -1.699 2.829; C 1.816 -0.060 -3.595; C 0.995 1.245 -3.776; C -3.046 -3.055 -1.034; C -1.471 -3.003 -2.858; C -2.882 2.774 2.036; C -0.736 3.170 3.063; B -0.627 -2.615 -0.528; B -2.121 -0.835 -1.759; B -0.817 2.647 0.614; B -1.356 0.819 2.439; H 2.222 1.268 1.468; H 3.578 0.246 0.878; H 1.746 -2.772 1.285; H 0.774 -1.865 2.491; H 2.364 -0.953 -1.631; H 3.294 0.523 -2.081; H 1.775 2.675 -2.292; H 0.033 2.311 -2.069; H 4.001 0.184 3.285; H 2.251 0.201 3.651; H 2.795 -2.205 3.796; H 3.837 -2.100 2.351; H 2.649 -0.140 -4.307; H 1.170 -0.939 -3.726; H -0.031 1.014 -4.092; H 1.440 1.917 -4.524; H -3.309 -2.604 -0.069; H -2.856 -4.130 -0.894; H -3.876 -2.907 -1.741; H -2.294 -2.854 -3.573; H -1.272 -4.077 -2.727; H -0.566 -2.515 -3.245; H -3.328 2.590 3.026; H -3.415 2.179 1.284; H -2.962 3.841 1.778; H -0.805 4.240 2.810; H 0.321 2.871 3.072; H -1.170 2.987 4.058; H -0.384 -3.801 -0.391; H -3.008 -0.676 -2.577; H -0.860 3.834 0.345; H -1.806 0.635 3.555; H 0.361 -2.022 -0.974; H -0.961 -2.126 0.557; H -2.455 -0.373 -0.668; H -1.077 -0.302 -2.149; H 0.354 2.257 0.644; H -1.458 2.004 -0.224; H -2.002 0.176 1.610; H -0.164 0.502 2.397"}}}, "doubts": ["Some of these results are doubtful; see the notes after them."], "notes_on_the_results": {"doubts": ["In the relaxed crystal Yb–O is over 4% from the measured length, so the spin, the functional or the measured structure may be wrong."]}, "run_times": ["r²SCAN single point on a molecule, to choose its spin, in VASP (61 atoms): 94 s on 16 vCPUs (AMD EPYC).", "rev-vdW-DF2 relaxation of a crystal and its cell in VASP (244 atoms): 1,335 s on 32 vCPUs (AMD EPYC).", "single points on a crystal, up to r²SCAN+rVV10, in VASP (244 atoms): 851 s on 32 vCPUs (AMD EPYC).", "single points on a crystal, up to PBE0, in VASP (244 atoms): 5,709 s on 32 vCPUs (AMD EPYC).", "rev-vdW-DF2 single point on a molecule in its crystal's shape, in VASP (61 atoms): 152 s on 16 vCPUs (AMD EPYC).", "a search of a molecule's shapes, with the learned potential OrbMol-v2 (61 atoms): 152 s on 8 vCPUs (AMD EPYC).", "rev-vdW-DF2 relaxation of a molecule in VASP, 2 runs (61 atoms): 1,709 to 2,025 s each on 16 vCPUs (AMD EPYC).", "single points on a molecule, up to r²SCAN+rVV10, in VASP (61 atoms): 585 s on 16 vCPUs (Intel Xeon).", "single points on a molecule, up to PBE0, in VASP (61 atoms): 773 s on 16 vCPUs (AMD EPYC)."]}